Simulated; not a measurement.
{"formula": "Ti2WPt", "space_group": "P4/mmm", "property": "electric field gradients and quadrupole couplings", "method": {"name": "r²SCAN", "program": "dft", "known_error": "These runs use's own PAW data, which differ from the ground state's."}, "notes": ["The gradients are for atoms at rest. Vzz is the tensor's principal value of largest size. A coupling is the size of eQVzz/h, for the isotope's tabulated quadrupole moment Q (Stone, IAEA, INDC(NDS)-0833, 2021).", "Spin–orbit coupling is left out, which can move the gradients at and beside W and Pt. In our tests it moved some heavy elements' by next to nothing, and Bi's in Bi₂Se₃ by over half.", "We haven't compared a gradient at W and Pt with measurement, so the known error doesn't cover it."], "caution": "Some of these results are doubtful; see the notes after them.", "structure": {"cell": {"a": 3.174, "c": 6.218}, "sites": [["Ti", "2g", 0, 0, 0.2435], ["W", "1c", 0.5, 0.5, 0], ["Pt", "1d", 0.5, 0.5, 0.5]], "relaxed_in": "r²SCAN", "starting_structure": "a calculated one from the Alexandria database"}, "values": {"sites": {"Ti": {"Vzz_1e21_V_per_m2": 1.12, "asymmetry": 0.0, "isotope": "49Ti", "quadrupole_coupling_size_MHz": 6.7, "highest_NQR_line_MHz": 1.44}, "W": {"Vzz_1e21_V_per_m2": 21.1, "asymmetry": 0.0}, "Pt": {"Vzz_1e21_V_per_m2": -27.8, "asymmetry": 0.0, "Vzz_axis": "along c"}}}, "ground_state": {"method": "r²SCAN", "program": "dft", "energy_above_hull_meV_per_atom": 39, "magnetic_order": "none"}, "notes_on_the_results": {"notes": ["By Löwdin's projections in the DFT code, Pt's d orbitals hold 8.96 electrons, and dxy + dx²−y² − (dxz + dyz)/2 − dz² is +0.08, with z along the axis of Vzz. These counts move charge from anions to cations, so they compare only between sites with like neighbours, and to about 0.03 electron. A positive imbalance makes Vzz more positive, but uneven p orbitals, which aren't counted, often outweigh it.", "The gradient at Pt is what is left of large parts that cancel.", "At Ti and W, a coarser mesh of k-points may change the gradient by up to a quarter, or by 0.04 × 10²¹ V/m² where it is small."]}, "run_times": {"this_property": ["r²SCAN single point with electric field gradients (4 atoms, 16,250 k-points): 75 s on 4 vCPUs (Intel Xeon).", "r²SCAN single point with electric field gradients on a coarser k-mesh as a check (4 atoms, 6,084 k-points): 36 s on 4 vCPUs (Intel Xeon).", "r²SCAN single point (4 atoms, 3,388 k-points): 16 s on 4 vCPUs (AMD EPYC).", "Together these used 8.5 vCPU-minutes."]}}